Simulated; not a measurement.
{"series": "Se on P in AlP", "what_changes": "the dopant's concentration, and with it the shape of its ordered array", "about": "These values are gathered from the members' own records, and the series may have further members that aren't given here. A pair of members is compared in the methods that have both. The methods disagree on it if two put it in opposite orders, each by more than any stated margin, and it's otherwise too close to tell if one is within that margin. Signs are counted likewise. A percentage is null where the mean size is within the margin. Agreement between methods doesn't show that they're right.", "quantities": [{"quantity": "free electrons for each dopant, with holes negative", "methods_and_checks": ["Plane-wave PAW calculations in VASP 6.6.1 (our patched build) of ordered supercells with the undoped lattice, on r²SCAN's structures (with rVV10 in a layered host), with no spin–orbit coupling. Our own script unfolds their bands onto the host's."], "members": [{"member": "1.56% of the P sites (3.8×10²⁰ cm⁻³)", "HSE06": 1.0, "r²SCAN": 1.0, "TASK": 1.0, "LAK": 1.0}, {"member": "3.12% of the P sites (7.6×10²⁰ cm⁻³)", "HSE06": 1.0, "r²SCAN": 1.0, "TASK": 1.0, "LAK": 1.0}, {"member": "6.25% of the P sites (1.5×10²¹ cm⁻³)", "HSE06": 1.0, "r²SCAN": 1.0, "TASK": 1.0, "LAK": 1.0}], "agreement": {"margin": 0.15, "all methods": {"on_each_member's_sign": {"agree": 3, "disagree": 0}, "on_each_pair's_order": {"agree": 0, "disagree": 0, "too_close_to_tell": 3}}, "r²SCAN against HSE06": {"on_each_member's_sign": {"agree": 3, "disagree": 0}, "on_each_pair's_order": {"agree": 0, "disagree": 0, "too_close_to_tell": 3}, "mean_difference": 0.0, "mean_absolute_difference_as_percent_of_the_mean_size": 0.0, "mean_absolute_difference_in_changes_between_members_as_percent_of_their_mean_size": null}, "TASK against HSE06": {"on_each_member's_sign": {"agree": 3, "disagree": 0}, "on_each_pair's_order": {"agree": 0, "disagree": 0, "too_close_to_tell": 3}, "mean_difference": 0.0, "mean_absolute_difference_as_percent_of_the_mean_size": 0.0, "mean_absolute_difference_in_changes_between_members_as_percent_of_their_mean_size": null}, "LAK against HSE06": {"on_each_member's_sign": {"agree": 3, "disagree": 0}, "on_each_pair's_order": {"agree": 0, "disagree": 0, "too_close_to_tell": 3}, "mean_difference": 0.0, "mean_absolute_difference_as_percent_of_the_mean_size": 0.0, "mean_absolute_difference_in_changes_between_members_as_percent_of_their_mean_size": null}}}, {"quantity": "the change in the gap between the host's band edges, at the undoped lattice, in eV", "methods_and_checks": ["Plane-wave PAW calculations in VASP 6.6.1 (our patched build) of ordered supercells with the undoped lattice, on r²SCAN's structures (with rVV10 in a layered host), with no spin–orbit coupling. Our own script unfolds their bands onto the host's. None of these functionals has the carriers' dynamical screening, which narrows a real doped crystal's gap, and only the hybrid has part of their exchange. The gap's narrowing by carriers missed our check: for Si in β-Ga₂O₃ and Zn in GaAs, HSE06 gave only about 12% of that inferred from measurements, and the meta-GGAs about 5%. For 11 isovalent dopants in tetrahedral hosts and In₂O₃, HSE06's change of gap, with the lattice free, always had the measured sign, and a median error of 0.02 eV, or 18% (15 to 34% in the meta-GGAs). It missed our check on the differences between one host's dopants. The array's shape matters. For 147 dopants in two shapes of cell, scaled to one concentration, r²SCAN's change of gap differed by a median of 0.012 eV (28% of it), and for one in ten by over 0.04 eV, or more than its own size. The edges are the host's own, at Γ and at X, and each is the mean of any states that the dopant splits, at one k-point of the cell. Its own states, a split-off one or another valley may lie further into the gap."], "members": [{"member": "1.56% of the P sites (3.8×10²⁰ cm⁻³)", "HSE06": -0.023, "r²SCAN": -0.005, "TASK": -0.023, "LAK": -0.005}, {"member": "3.12% of the P sites (7.6×10²⁰ cm⁻³)", "HSE06": -0.011, "r²SCAN": 0.013, "TASK": -0.017, "LAK": 0.014}, {"member": "6.25% of the P sites (1.5×10²¹ cm⁻³)", "HSE06": -0.004, "r²SCAN": 0.043, "TASK": -0.009, "LAK": 0.043}], "agreement": {"margin": 0.01, "all methods": {"on_each_member's_sign": {"agree": 0, "disagree": 1, "too_close_to_tell": 2}, "on_each_pair's_order": {"agree": 1, "disagree": 0, "too_close_to_tell": 2}}, "r²SCAN against HSE06": {"on_each_member's_sign": {"agree": 0, "disagree": 1, "too_close_to_tell": 2}, "on_each_pair's_order": {"agree": 2, "disagree": 0, "too_close_to_tell": 1}, "mean_difference": 0.0297, "mean_absolute_difference_as_percent_of_the_mean_size": 234.2, "mean_absolute_difference_in_changes_between_members_as_percent_of_their_mean_size": 152.6}, "TASK against HSE06": {"on_each_member's_sign": {"agree": 2, "disagree": 0, "too_close_to_tell": 1}, "on_each_pair's_order": {"agree": 1, "disagree": 0, "too_close_to_tell": 2}, "mean_difference": -0.00367, "mean_absolute_difference_as_percent_of_the_mean_size": 28.9, "mean_absolute_difference_in_changes_between_members_as_percent_of_their_mean_size": 31.6}, "LAK against HSE06": {"on_each_member's_sign": {"agree": 0, "disagree": 1, "too_close_to_tell": 2}, "on_each_pair's_order": {"agree": 2, "disagree": 0, "too_close_to_tell": 1}, "mean_difference": 0.03, "mean_absolute_difference_as_percent_of_the_mean_size": 236.8, "mean_absolute_difference_in_changes_between_members_as_percent_of_their_mean_size": 152.6}}}, {"quantity": "the change in the gap once the lattice is free, in eV", "methods_and_checks": ["Plane-wave PAW calculations in VASP 6.6.1 (our patched build) of ordered supercells with the undoped lattice, on r²SCAN's structures (with rVV10 in a layered host), with no spin–orbit coupling. Our own script unfolds their bands onto the host's. None of these functionals has the carriers' dynamical screening, which narrows a real doped crystal's gap, and only the hybrid has part of their exchange. The gap's narrowing by carriers missed our check: for Si in β-Ga₂O₃ and Zn in GaAs, HSE06 gave only about 12% of that inferred from measurements, and the meta-GGAs about 5%. For 11 isovalent dopants in tetrahedral hosts and In₂O₃, HSE06's change of gap, with the lattice free, always had the measured sign, and a median error of 0.02 eV, or 18% (15 to 34% in the meta-GGAs). It missed our check on the differences between one host's dopants. The array's shape matters. For 147 dopants in two shapes of cell, scaled to one concentration, r²SCAN's change of gap differed by a median of 0.012 eV (28% of it), and for one in ten by over 0.04 eV, or more than its own size. The edges are the host's own, at Γ and at X, and each is the mean of any states that the dopant splits, at one k-point of the cell. Its own states, a split-off one or another valley may lie further into the gap. To that is added the undoped host's change of gap, in r²SCAN, under the strain that would free the doped cell."], "members": [{"member": "1.56% of the P sites (3.8×10²⁰ cm⁻³)", "HSE06": -0.021, "r²SCAN": -0.004, "TASK": -0.022, "LAK": -0.004}, {"member": "3.12% of the P sites (7.6×10²⁰ cm⁻³)", "HSE06": -0.009, "r²SCAN": 0.015, "TASK": -0.014, "LAK": 0.017}, {"member": "6.25% of the P sites (1.5×10²¹ cm⁻³)", "HSE06": 0.002, "r²SCAN": 0.049, "TASK": -0.003, "LAK": 0.049}], "agreement": {"margin": 0.01, "all methods": {"on_each_member's_sign": {"agree": 0, "disagree": 1, "too_close_to_tell": 2}, "on_each_pair's_order": {"agree": 2, "disagree": 0, "too_close_to_tell": 1}}, "r²SCAN against HSE06": {"on_each_member's_sign": {"agree": 0, "disagree": 0, "too_close_to_tell": 3}, "on_each_pair's_order": {"agree": 3, "disagree": 0}, "mean_difference": 0.0293, "mean_absolute_difference_as_percent_of_the_mean_size": 275.0, "mean_absolute_difference_in_changes_between_members_as_percent_of_their_mean_size": 130.4}, "TASK against HSE06": {"on_each_member's_sign": {"agree": 1, "disagree": 0, "too_close_to_tell": 2}, "on_each_pair's_order": {"agree": 2, "disagree": 0, "too_close_to_tell": 1}, "mean_difference": -0.00367, "mean_absolute_difference_as_percent_of_the_mean_size": 34.4, "mean_absolute_difference_in_changes_between_members_as_percent_of_their_mean_size": 17.4}, "LAK against HSE06": {"on_each_member's_sign": {"agree": 0, "disagree": 0, "too_close_to_tell": 3}, "on_each_pair's_order": {"agree": 3, "disagree": 0}, "mean_difference": 0.03, "mean_absolute_difference_as_percent_of_the_mean_size": 281.2, "mean_absolute_difference_in_changes_between_members_as_percent_of_their_mean_size": 130.4}}}, {"quantity": "the Fermi level's depth into the conduction band, in eV", "methods_and_checks": ["Plane-wave PAW calculations in VASP 6.6.1 (our patched build) of ordered supercells with the undoped lattice, on r²SCAN's structures (with rVV10 in a layered host), with no spin–orbit coupling. Our own script unfolds their bands onto the host's. The rise of the absorption edge, or of the Fermi level over the valence edge, missed our check: for 10 donors in oxides and GaN, HSE06's was always above the measured one, by a median of 0.24 eV, or 82%, and the meta-GGAs' by 0.23 to 0.29 eV. It had the right order in 39 of the 41 pairs of one lab's samples that differ by over 0.05 eV. Between two shapes of cell, for 120 donors and acceptors in r²SCAN, the dopant's effect on the Fermi level differed by a median of 0.006 eV (2% of its depth), and for one in ten by over 0.04 eV (9%). Its effect on the mass differed by under 4% of the mass for nine in ten."], "members": [{"member": "1.56% of the P sites (3.8×10²⁰ cm⁻³)", "HSE06": 0.234, "r²SCAN": 0.225, "TASK": 0.233, "LAK": 0.204}, {"member": "3.12% of the P sites (7.6×10²⁰ cm⁻³)", "HSE06": 0.343, "r²SCAN": 0.333, "TASK": 0.347, "LAK": 0.305}, {"member": "6.25% of the P sites (1.5×10²¹ cm⁻³)", "HSE06": 0.514, "r²SCAN": 0.494, "TASK": 0.526, "LAK": 0.453}], "agreement": {"margin": 0.03, "all methods": {"on_each_member's_sign": {"agree": 3, "disagree": 0}, "on_each_pair's_order": {"agree": 3, "disagree": 0}}, "r²SCAN against HSE06": {"on_each_member's_sign": {"agree": 3, "disagree": 0}, "on_each_pair's_order": {"agree": 3, "disagree": 0}, "mean_difference": -0.013, "mean_absolute_difference_as_percent_of_the_mean_size": 3.6, "mean_absolute_difference_in_changes_between_members_as_percent_of_their_mean_size": 3.9}, "TASK against HSE06": {"on_each_member's_sign": {"agree": 3, "disagree": 0}, "on_each_pair's_order": {"agree": 3, "disagree": 0}, "mean_difference": 0.005, "mean_absolute_difference_as_percent_of_the_mean_size": 1.6, "mean_absolute_difference_in_changes_between_members_as_percent_of_their_mean_size": 4.6}, "LAK against HSE06": {"on_each_member's_sign": {"agree": 3, "disagree": 0}, "on_each_pair's_order": {"agree": 3, "disagree": 0}, "mean_difference": -0.043, "mean_absolute_difference_as_percent_of_the_mean_size": 11.8, "mean_absolute_difference_in_changes_between_members_as_percent_of_their_mean_size": 11.1}}}, {"quantity": "the electrons' optical mass, in free electron masses", "methods_and_checks": ["Plane-wave PAW calculations in VASP 6.6.1 (our patched build) of ordered supercells with the undoped lattice, on r²SCAN's structures (with rVV10 in a layered host), with no spin–orbit coupling. Our own script unfolds their bands onto the host's. The masses missed our check against measured plasma energies: for 10 pairs of host and dopant, HSE06's median error was 32%, and the meta-GGAs' 19 to 34%. In HSE06, Mo in In₂O₃ got no mass, and counts as a miss. P in Ge was within 1%, Sn in In₂O₃ about 10% too light, C in GaAs 45% too heavy, and Nb in SrTiO₃ 65% too light. Two labs' masses for Al in ZnO themselves differ by a factor of 1.8. Between two shapes of cell, for 120 donors and acceptors in r²SCAN, the dopant's effect on the Fermi level differed by a median of 0.006 eV (2% of its depth), and for one in ten by over 0.04 eV (9%). Its effect on the mass differed by under 4% of the mass for nine in ten."], "members": [{"member": "1.56% of the P sites (3.8×10²⁰ cm⁻³)", "HSE06": 0.367, "r²SCAN": 0.383, "TASK": 0.367, "LAK": 0.414}, {"member": "3.12% of the P sites (7.6×10²⁰ cm⁻³)", "HSE06": 0.397, "r²SCAN": 0.417, "TASK": 0.395, "LAK": 0.445}, {"member": "6.25% of the P sites (1.5×10²¹ cm⁻³)", "HSE06": 0.424, "r²SCAN": 0.447, "TASK": 0.416, "LAK": 0.471}], "agreement": {"margin": 0.03, "all methods": {"on_each_member's_sign": {"agree": 3, "disagree": 0}, "on_each_pair's_order": {"agree": 1, "disagree": 0, "too_close_to_tell": 2}}, "r²SCAN against HSE06": {"on_each_member's_sign": {"agree": 3, "disagree": 0}, "on_each_pair's_order": {"agree": 1, "disagree": 0, "too_close_to_tell": 2}, "mean_difference": 0.0197, "mean_absolute_difference_as_percent_of_the_mean_size": 5.0, "mean_absolute_difference_in_changes_between_members_as_percent_of_their_mean_size": 12.3}, "TASK against HSE06": {"on_each_member's_sign": {"agree": 3, "disagree": 0}, "on_each_pair's_order": {"agree": 1, "disagree": 0, "too_close_to_tell": 2}, "mean_difference": -0.00333, "mean_absolute_difference_as_percent_of_the_mean_size": 0.8, "mean_absolute_difference_in_changes_between_members_as_percent_of_their_mean_size": 14.0}, "LAK against HSE06": {"on_each_member's_sign": {"agree": 3, "disagree": 0}, "on_each_pair's_order": {"agree": 1, "disagree": 0, "too_close_to_tell": 2}, "mean_difference": 0.0473, "mean_absolute_difference_as_percent_of_the_mean_size": 12.0, "mean_absolute_difference_in_changes_between_members_as_percent_of_their_mean_size": 1.8}}}, {"quantity": "the electrons' optical mass over that of the undoped host's rigid bands with as many, less one, in %", "methods_and_checks": ["Plane-wave PAW calculations in VASP 6.6.1 (our patched build) of ordered supercells with the undoped lattice, on r²SCAN's structures (with rVV10 in a layered host), with no spin–orbit coupling. Our own script unfolds their bands onto the host's. Between two shapes of cell, for 120 donors and acceptors in r²SCAN, the dopant's effect on the Fermi level differed by a median of 0.006 eV (2% of its depth), and for one in ten by over 0.04 eV (9%). Its effect on the mass differed by under 4% of the mass for nine in ten."], "members": [{"member": "1.56% of the P sites (3.8×10²⁰ cm⁻³)", "HSE06": -2.0, "r²SCAN": -1.0, "TASK": -1.0, "LAK": -1.0}, {"member": "3.12% of the P sites (7.6×10²⁰ cm⁻³)", "HSE06": -3.0, "r²SCAN": -1.0, "TASK": -2.0, "LAK": -1.0}, {"member": "6.25% of the P sites (1.5×10²¹ cm⁻³)", "HSE06": -4.0, "r²SCAN": -2.0, "TASK": -5.0, "LAK": -3.0}], "agreement": {"margin": 8.0, "all methods": {"on_each_member's_sign": {"agree": 0, "disagree": 0, "too_close_to_tell": 3}, "on_each_pair's_order": {"agree": 0, "disagree": 0, "too_close_to_tell": 3}}, "r²SCAN against HSE06": {"on_each_member's_sign": {"agree": 0, "disagree": 0, "too_close_to_tell": 3}, "on_each_pair's_order": {"agree": 0, "disagree": 0, "too_close_to_tell": 3}, "mean_difference": 1.67, "mean_absolute_difference_as_percent_of_the_mean_size": null, "mean_absolute_difference_in_changes_between_members_as_percent_of_their_mean_size": null}, "TASK against HSE06": {"on_each_member's_sign": {"agree": 0, "disagree": 0, "too_close_to_tell": 3}, "on_each_pair's_order": {"agree": 0, "disagree": 0, "too_close_to_tell": 3}, "mean_difference": 0.333, "mean_absolute_difference_as_percent_of_the_mean_size": null, "mean_absolute_difference_in_changes_between_members_as_percent_of_their_mean_size": null}, "LAK against HSE06": {"on_each_member's_sign": {"agree": 0, "disagree": 0, "too_close_to_tell": 3}, "on_each_pair's_order": {"agree": 0, "disagree": 0, "too_close_to_tell": 3}, "mean_difference": 1.33, "mean_absolute_difference_as_percent_of_the_mean_size": null, "mean_absolute_difference_in_changes_between_members_as_percent_of_their_mean_size": null}}}, {"quantity": "the lattice's mean linear strain over the dopants' density, in Å³", "methods_and_checks": ["r²SCAN in VASP 6.6.1 (our patched build): the stress of an ordered supercell, relaxed at the undoped lattice, over the host's stiffness. Against measured lattices, for 17 dopants in Si, Ge, diamond, GaAs, GaSb and two oxides, the median error in the strain over the dopants' density was 0.25 Å³, or 9%, with every sign right, which passed our check. In those oxides, Nb's in SrTiO₃ was 1% too large, and Sn's in In₂O₃ 37% too small. It has no layered host."], "members": [{"member": "1.56% of the P sites (3.8×10²⁰ cm⁻³)", "r²SCAN": 0.55}, {"member": "3.12% of the P sites (7.6×10²⁰ cm⁻³)", "r²SCAN": 0.62}, {"member": "6.25% of the P sites (1.5×10²¹ cm⁻³)", "r²SCAN": 0.67}]}]}